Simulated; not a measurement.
{"what": "Decomposition of Ir(CH2CHCH2)(CO)3 in the gas", "formula": "IrC6H5O3", "abbreviations": {"CH2CHCH2": "allyl"}, "about": "The first step by which one uncharged molecule falls into two, in the gas, which competes with atomic layer deposition. Routes of several steps, chains of radicals, reactions between molecules and those on surfaces weren't searched, and any of them can be far faster. The molecule is a precursor, a co-reactant or a possible by-product of a cycle that deposits a conductor, and may never have been made. Formulas show which atoms are joined, and no multiple bonds.", "method": {"program": "The DFT code, in Gaussian basis sets, with all electrons and scalar relativity (X2C), but for the values that are marked as in plane waves.", "search": "The learned potential OrbMol-v2 searched each species' shapes, conformers and spins. It also ranked the breaking of every bond outside a ring, and the usual eliminations, in which an atom or group moves through a ring of up to six to another that then leaves. It sought the saddles of up to six with low products. DFT followed the loss of each ligand from a metal, and what the potential found likeliest of the rest. Retro-ene steps, those that break two bonds of a ring, and most within one alkyl group weren't searched.", "structures": "The lowest few forms of each low spin, and the saddles, were relaxed in PBE0-D3(BJ), which also gave the harmonic vibrations. That used x2c-TZVPPall on C and H, and the energies' basis on other atoms.", "energies": "Single points on those structures, each with a search for lower electronic states, in x2c-TZVPPall (quadruple zeta from K on) with added diffuse functions, and with no counterpoise correction. Open shells are unrestricted, and so is a singlet where that lowers it. Each species has the spin that is lowest in ωB97M-V, which is the main method, and a saddle has the molecule's. ωB97M(2) is a double hybrid, which can fail badly for a partly filled d shell.", "CCSD(T)": "On restricted Hartree–Fock orbitals, in x2c-TZVPPall, plus MP2's change on going to x2c-QZVPPall with added diffuse functions. Hf to Hg instead have cc-pwCVTZ-PP and cc-pwCVQZ-PP, with core potentials. The valence is correlated, with any shells just under it. It isn't extrapolated to a complete basis.", "plane_waves": "Four functionals that are used on metals' surfaces are shown for comparison, and enter no rate. They are PAW single points on the same structures and spins, with 10 Å or more between periodic images, and cutoffs centred on 510 or 570 eV. RPBE has no dispersion, and optB88-vdW is close kin to rev-vdW-DF2, so their agreement shows little.", "thermal_terms": "An ideal gas of rigid rotors with unscaled harmonic vibrations, in one conformer. The entropy of modes under about 100 cm⁻¹ is damped by Grimme's formula. All the methods share these terms, and the spin–orbit shift.", "charges_and_bond_orders": "Intrinsic charges come from the DFT code's own form of intrinsic atomic orbitals, and bond orders are Wiberg–Mayer indices in similar orbitals.", "rates": "A channel with a saddle has transition-state theory's rate, with no tunnelling. One without is a rough ceiling, as no path was calculated: the equilibrium constant, times the rate at which its products would rejoin at every collision of hard spheres 5 Å across. That ceiling and kT/h cap every channel. A barrier to rejoining, a change of spin or the need to line up can make the real rate lower by powers of ten. Each is then slowed to 100 Pa of N2 by Lindemann and Hinshelwood's formula, with strong collisions and harmonic states. They're forward rates alone, and an error of 10 kJ/mol changes one 8-fold at 300 °C. The shared entropies' error can be tenfold too, and isn't in the spread."}, "check_against_measurements": "On 25 measured binding enthalpies of neutral ligands (mostly CO on transition metals, and amines and ethers on group 13), ωB97M-V is off by a mean of 13 kJ/mol (12%), and misses the marks that were set beforehand. On 30 measured transition metals' bond enthalpies (nearly all to F, Cl or methyl, and none of them to Zr or Hf), ωB97M-V is off by a mean of 18 kJ/mol (4.8%), and passes the marks that were set beforehand. Those had too few cases like this molecule's fastest channel to check it. Against 5 measured rates of silanes' and aluminium alkyls' eliminations at high pressure, the rates were off by a mean factor of 18.1 in ωB97M-V, 19.8 in PBE0-D3(BJ) and 86.0 in r²SCAN-D4. As free-energy barriers, in ωB97M-V, 8 differences between them of over 0.2 eV (0.68 on average) were 29% off, and 100% had the right sign. So ωB97M-V missed our pass mark (tenfold, with differences under 50% off and 85% right in sign). No transition metal's rate was checked, nor the slowing at low pressure.", "searched": {"starts_of_the_molecule": 34, "channels_ranked_by_the_learned_potential": 7, "saddles_sought": 0, "saddles_that_it_found": 0}, "doubts": ["Some of these results are doubtful; see the notes after them."], "channels": [{"reaction": "Ir(CH2CHCH2)(CO)3 → Ir(CH2CHCH2)(CO)2 + CO", "how": "a ligand leaves the metal", "products_less_the_molecule": {"enthalpy_at_298_K_kJ_per_mol": {"ωB97M-V": 64.5, "PBE0-D3(BJ)": 86.1, "r²SCAN-D4": 92.9, "ωB97M(2)": 76.0, "CCSD(T)": 61.7}, "agreement": "They agree on its sign, and span 31 kJ/mol, or 48% of ωB97M-V's.", "the_same_in_plane_waves": {"rev-vdW-DF2": 83.1, "r²SCAN+rVV10": 92.0, "optB88-vdW": 76.0, "RPBE": 56.2}, "spin–orbit_shift_within_those_kJ_per_mol (self-consistent two-component PBE0's)": 1.0, "PBE0-D3(BJ)_entropy_at_298_K_and_1_bar_J_per_mol_K": 152}, "ceiling_on_the_forward_rate_at_300_°C": {"log10_per_s_in_100_Pa_of_N2": {"ωB97M-V": 6.6, "PBE0-D3(BJ)": 6.3, "r²SCAN-D4": 6.1, "ωB97M(2)": 6.4, "CCSD(T)": 6.6}, "in_ωB97M-V": {"at_high_pressure": {"log10_per_s": 12.0, "Arrhenius_energy_kJ_per_mol": 64, "log10_of_the_prefactor_per_s": 17.8}, "log10_of_the_share_of_10_Pa_of_this_reactant_that_this_step_alone_would_split_at_equilibrium": 0.0}}}, {"reaction": "Ir(CH2CHCH2)(CO)3 → Ir(CO)3 + CH2CHCH2", "how": "a ligand leaves the metal", "products_less_the_molecule": {"enthalpy_at_298_K_kJ_per_mol": {"ωB97M-V": 273.9, "PBE0-D3(BJ)": 262.4, "r²SCAN-D4": 245.5, "ωB97M(2)": 298.0, "CCSD(T)": 274.4}, "agreement": "They agree on its sign, and span 52 kJ/mol, or 19% of ωB97M-V's.", "the_same_in_plane_waves": {"rev-vdW-DF2": 251.4, "r²SCAN+rVV10": 248.8, "optB88-vdW": 238.8, "RPBE": 197.2}, "spin–orbit_shift_within_those_kJ_per_mol (self-consistent two-component PBE0's)": -0.4, "PBE0-D3(BJ)_entropy_at_298_K_and_1_bar_J_per_mol_K": 196}, "ceiling_on_the_forward_rate_at_300_°C": {"log10_per_s_in_100_Pa_of_N2": {"ωB97M-V": -4.8, "PBE0-D3(BJ)": -3.7, "r²SCAN-D4": -2.2, "ωB97M(2)": -7.0, "CCSD(T)": -4.8}, "in_ωB97M-V": {"at_high_pressure": {"log10_per_s": -4.8, "Arrhenius_energy_kJ_per_mol": 274, "log10_of_the_prefactor_per_s": 20.2}, "log10_of_the_share_of_10_Pa_of_this_reactant_that_this_step_alone_would_split_at_equilibrium": -5.3}}}], "these_channels_together": {"conditions": "10 Pa of the vapour in 100 Pa of N2. In ωB97M-V at 300 °C the fastest is Ir(CH2CHCH2)(CO)3 → Ir(CH2CHCH2)(CO)2 + CO, which has only a ceiling. It's for single molecules, with no oligomer counted.", "fastest_of_them_at_300_°C": "the same in every method", "log10_of_the_ceiling_on_the_forward_rate_per_s": {"100 °C": {"ωB97M-V": 5.4, "PBE0-D3(BJ)": 4.1, "r²SCAN-D4": 3.6, "ωB97M(2)": 4.7, "CCSD(T)": 5.5}, "200 °C": {"ωB97M-V": 6.3, "PBE0-D3(BJ)": 5.6, "r²SCAN-D4": 5.3, "ωB97M(2)": 5.9, "CCSD(T)": 6.3}, "300 °C": {"ωB97M-V": 6.6, "PBE0-D3(BJ)": 6.3, "r²SCAN-D4": 6.1, "ωB97M(2)": 6.4, "CCSD(T)": 6.6}, "400 °C": {"ωB97M-V": 6.7, "PBE0-D3(BJ)": 6.6, "r²SCAN-D4": 6.5, "ωB97M(2)": 6.7, "CCSD(T)": 6.7}}, "spread_across_methods_in_powers_of_ten": {"100 °C": 1.9, "200 °C": 1.0, "300 °C": 0.5, "400 °C": 0.3}, "°C_at_which_the_ceiling_on_the_forward_rate_reaches_0.01_per_s": {"ωB97M-V": "under 25", "PBE0-D3(BJ)": "under 25", "r²SCAN-D4": "under 25", "ωB97M(2)": "under 25", "CCSD(T)": "under 25"}, "°C_at_which_Ir(CH2CHCH2)(CO)3 → Ir(CH2CHCH2)(CO)2 + CO_alone_would_split_1%_of_10_Pa_of_its_reactant_at_equilibrium": {"ωB97M-V": "under 25", "PBE0-D3(BJ)": "under 25", "r²SCAN-D4": 30, "ωB97M(2)": "under 25", "CCSD(T)": "under 25"}}, "species": [{"species": "Ir(CH2CHCH2)(CO)3", "spin_in_ωB97M-V": "singlet", "spins_relaxed_in_DFT": ["singlet"], "in_PBE0-D3(BJ)": {"ligands": [{"ligand": "CH2CHCH2", "count": 1, "distances_Å": {"Ir–C": [2.138, 2.199, 2.201]}, "summed_bond_order": 1.23, "intrinsic_charge_e": -0.32}, {"ligand": "CO", "count": 1, "distances_Å": {"Ir–C": [1.936]}, "summed_bond_order": 0.74, "intrinsic_charge_e": -0.18}, {"ligand": "CO", "count": 2, "distances_Å": {"Ir–C": [1.9]}, "summed_bond_order": 0.88, "intrinsic_charge_e": -0.16}], "centre's_charge_e": {"intrinsic": 0.83, "Bader": 0.59}, "dipole_moment_D": 2.28, "highest_filled_level_eV": -6.65, "orbital_gap_eV": 5.58, "zero_point_energy_kJ_per_mol": 253.3, "entropy_at_298_K_J_per_mol_K": 437, "atoms_Å": "Ir 0.000 0.000 0.000; C -1.455 -1.562 -0.530; H -2.456 -1.247 -0.796; H -1.409 -2.368 0.192; C -0.419 -1.460 -1.505; H -0.588 -1.074 -2.501; C 0.882 -1.751 -1.001; H 1.739 -1.587 -1.641; H 0.993 -2.562 -0.290; C 0.311 -0.561 1.827; O 0.498 -0.852 2.911; C -1.300 1.386 0.010; O -2.102 2.197 0.013; C 1.419 1.163 -0.494; O 2.284 1.840 -0.799"}}, {"species": "Ir(CH2CHCH2)(CO)2", "spin_in_ωB97M-V": "singlet", "spins_relaxed_in_DFT": ["singlet"], "in_PBE0-D3(BJ)": {"ligands": [{"ligand": "CH2CHCH2", "count": 1, "distances_Å": {"Ir–C": [2.176, 2.191, 2.192]}, "summed_bond_order": 1.04, "intrinsic_charge_e": -0.28}, {"ligand": "CO", "count": 2, "distances_Å": {"Ir–C": [1.863]}, "summed_bond_order": 1.05, "intrinsic_charge_e": -0.07}], "centre's_charge_e": {"intrinsic": 0.42, "Bader": 0.48}, "atoms_Å": "Ir 0.000 0.000 0.000; C -1.220 -0.998 -1.523; H -1.869 -0.448 -2.191; H -1.707 -1.761 -0.921; C 0.143 -1.131 -1.854; H 0.532 -0.562 -2.694; C 1.055 -1.679 -0.931; H 2.113 -1.637 -1.153; H 0.745 -2.497 -0.285; C 1.311 0.492 1.229; O 2.127 0.785 1.972; C -1.251 1.260 0.567; O -2.026 2.029 0.900"}}, {"species": "CO", "spin_in_ωB97M-V": "singlet", "in_PBE0-D3(BJ)": {"bond_lengths_Å": {"C–O": [1.12]}, "atoms_Å": "C 0.000 0.000 0.000; O -1.112 0.001 -0.160"}}, {"species": "Ir(CO)3", "spin_in_ωB97M-V": "doublet", "spins_relaxed_in_DFT": ["doublet"], "in_PBE0-D3(BJ)": {"ligands": [{"ligand": "CO", "count": 2, "distances_Å": {"Ir–C": [1.917]}, "summed_bond_order": 0.89, "intrinsic_charge_e": -0.11}, {"ligand": "CO", "count": 1, "distances_Å": {"Ir–C": [1.842]}, "summed_bond_order": 1.1, "intrinsic_charge_e": -0.07}], "centre's_charge_e": {"intrinsic": 0.28, "Bader": 0.41}, "atoms_Å": "Ir 0.000 0.000 0.000; C 1.259 1.164 -0.858; O 2.036 1.848 -1.330; C 0.988 -0.388 1.505; O 1.601 -0.628 2.437; C -1.549 -1.052 0.412; O -2.447 -1.690 0.697"}}, {"species": "CH2CHCH2", "spin_in_ωB97M-V": "doublet", "in_PBE0-D3(BJ)": {"bond_lengths_Å": {"C–H": [1.08, 1.09], "C–C": [1.38]}, "atoms_Å": "C 0.000 0.000 0.000; H -0.491 -0.915 0.302; H 0.839 0.341 0.595; C -0.421 0.713 -1.101; H -1.267 0.323 -1.661; C 0.154 1.884 -1.545; H -0.220 2.401 -2.418; H 1.000 2.319 -1.027"}}], "relaxed_again_in_plane_waves": {"method": "From the same search, relaxed in rev-vdW-DF2 with the spin held, and with vibrations by finite differences. Its entropy is harmonic, at 1 bar, with softer modes raised to 50 cm⁻¹.", "species": [{"species": "Ir(CH2CHCH2)(CO)3", "in_rev-vdW-DF2": {"spin": "singlet", "entropy_at_298_K_J_per_mol_K": 461, "wavenumbers_cm⁻¹_(imaginary_as_negative)": "38 64 74 75 100 101 299 315 355 372 415 423 453 468 478 482 520 530 596 797 804 890 915 932 950 1003 1149 1202 1364 1456 1462 1984 1990 2043 3044 3044 3099 3129 3132"}}]}, "notes_on_the_results": {"doubts": ["The DFT code warned of CH2CHCH2 in CCSD(T) (reference not lowest), so that method's value is less sure."]}, "run_times": ["search over shapes, conformers and spins, with the learned potential OrbMol-v2, 5 runs (2 to 15 atoms): 9 to 102 s each on 4 vCPUs (AMD EPYC, Intel Xeon).", "rev-vdW-DF2 relaxations and vibrations in plane waves, in the DFT code (15 atoms): 1,326 s on 8 vCPUs (AMD EPYC).", "single points in four functionals in plane waves, in the DFT code, 6 runs (2 to 15 atoms): 57 to 155 s each on 8 vCPUs (AMD EPYC).", "PBE0-D3(BJ) relaxations and vibrations, in the DFT code, 2 runs (13 to 15 atoms): 210 to 321 s each on 8 vCPUs (AMD EPYC).", "single points in four functionals, with PBE0's charges and bond orders, in the DFT code, 2 runs (13 to 15 atoms): 116 to 156 s each on 8 vCPUs (AMD EPYC).", "survey of the ways to fall apart, with the learned potential OrbMol-v2 (15 atoms): 47 s on 4 vCPUs (AMD EPYC).", "PBE0 single points without and with spin–orbit coupling, in the DFT code (15 atoms): 13 s on 8 vCPUs (AMD EPYC).", "CCSD(T) in a triple-zeta basis, and MP2 in a quadruple-zeta one, in the DFT code (15 atoms): 299 s on 32 vCPUs (AMD EPYC).", "PBE0 single points without and with spin–orbit coupling, in the DFT code, 4 runs (2 to 13 atoms): 4 to 45 s each on 4 vCPUs (AMD EPYC).", "CCSD(T) in a triple-zeta basis, and MP2 in a quadruple-zeta one, in the DFT code, 2 runs (7 to 13 atoms): 216 to 466 s each on 16 vCPUs (AMD EPYC).", "PBE0-D3(BJ) relaxations and vibrations, in the DFT code, 3 runs (2 to 8 atoms): 9 to 2,604 s each on 4 vCPUs (AMD EPYC).", "single points in four functionals, with PBE0's charges and bond orders, in the DFT code, 3 runs (2 to 8 atoms): 7 to 156 s each on 4 vCPUs (AMD EPYC).", "CCSD(T) in a triple-zeta basis, and MP2 in a quadruple-zeta one, in the DFT code (2 atoms): 4 s on 4 vCPUs (AMD EPYC).", "CCSD(T) in a triple-zeta basis, and MP2 in a quadruple-zeta one, in the DFT code, 2 runs (8 atoms): 17 to 22 s each on 8 vCPUs (AMD EPYC)."]}